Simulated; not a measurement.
{"formula": "Li2(BH4)(NH2)", "space_group": "R-3", "property": "phonon spectrum", "method": {"name": "harmonic phonons by finite displacements in r²SCAN", "program": "The DFT code for the forces and phonopy 4.13 for the interpolation, with our own scripts for the force constants and sums", "known_error": "In our tests of r²SCAN on insulators without moments, the highest optical frequency at Γ, without any longitudinal shift, was typically 1.3% from the measured one (91 crystals) and the entropy at 298 K 1.2% (62), with nine in ten within about 6 and 4%, but one soft polar mode was 30% too low."}, "notes": ["The force constants are from frozen waves at 4 distinct wavevectors, on a superlattice that is at least 17 Å across.", "The LO–TO splitting is from Born charges and ε∞ found by perturbation theory with r²SCAN.", "The sums over the modes are given whether or not the crystal survives to each temperature, and leave out anharmonicity and thermal expansion.", "An instability between the calculated wavevectors could be missed, as could a weak one to a uniform strain.", "The Debye temperature is that of a Debye spectrum with the same mean frequency, and can lie far from the usual one, which rests on the sound waves.", "The dispersion's lines are in the reciprocal axes of the conventional cell, and run from Γ up to the wave that doubles the primitive cell. A point with * is interpolated, which is least sure for the lowest branches, and can make a real mode imaginary. At ζ = 0 the longitudinal modes have their shift for that direction. Only the lowest and the highest modes are listed, and … stands for the rest.", "Wavevectors q are in the reciprocal axes of the conventional cell. After ≡ comes the shortest equivalent one.", "The remaining notes are on the crystal's structure and ground state.", "The gap in r²SCAN is typically 20 to 30% too narrow, by our tests."], "values": {"has_imaginary_modes": false, "highest_frequency_cm-1": 3492, "optical_frequencies_at_gamma_cm-1": [95, 98, 98, 117, 121, 121, 127, 127, 131, 139, 139, 149, 154, 168, 168, 172, 193, 193, 200, 200, 202, 202, 222, 230, 230, 231, 231, 241, 248, 250, 253, 253, 261, 261, 271, 271, 281, 282, 282, 292, 292, 300, 311, 311, 312, 312, 314, 314, 314, 322, 325, 335, 335, 341, 346, 348, 348, 367, 367, 371, 371, 372, 379, 389, 389, 393, 393, 416, 417, 417, 419, 419, 427, 432, 433, 433, 444, 469, 469, 469, 470, 483, 483, 484, 486, 488, 488, 510, 510, 510, 517, 519, 519, 658, 658, 658, 667, 667, 667, 702, 702, 702, 717, 717, 742, 1094, 1095, 1097, 1097, 1099, 1099, 1147, 1148, 1148, 1151, 1153, 1153, 1206, 1206, 1206, 1209, 1210, 1210, 1266, 1266, 1269, 1271, 1271, 1275, 1339, 1341, 1344, 1344, 1344, 1344, 1544, 1544, 1552, 1552, 1553, 1565, 2358, 2360, 2360, 2360, 2363, 2363, 2397, 2401, 2401, 2411, 2414, 2415, 2415, 2418, 2418, 2418, 2418, 2424, 2431, 2445, 2446, 2446, 2450, 2450, 3422, 3422, 3422, 3422, 3422, 3422, 3490, 3490, 3490, 3490, 3491, 3492], "frequencies_at_zone_boundary_cm-1": {"q = (1/2, 0, 1/2)": [58, 63, 74, 89, 92, 97, 111, 115, 118, 122, 128, 130, 131, 143, 146, 160, 165, 174, 175, 176, 185, 193, 198, 209, 220, 222, 223, 225, 233, 240, 243, 245, 247, 250, 261, 266, 267, 269, 272, 279, 284, 287, 288, 291, 293, 303, 307, 308, 311, 316, 320, 326, 326, 329, 333, 338, 340, 346, 347, 351, 363, 366, 369, 372, 379, 383, 389, 389, 394, 405, 409, 409, 422, 423, 427, 429, 433, 441, 451, 453, 466, 470, 471, 472, 480, 483, 485, 490, 492, 504, 504, 511, 515, 515, 518, 534, 654, 659, 663, 666, 667, 674, 696, 700, 704, 719, 730, 739, 1094, 1095, 1097, 1098, 1099, 1100, 1146, 1147, 1149, 1152, 1153, 1154, 1206, 1206, 1207, 1210, 1210, 1210, 1265, 1266, 1269, 1271, 1273, 1274, 1341, 1341, 1342, 1342, 1345, 1346, 1544, 1545, 1549, 1551, 1559, 1565, 2359, 2359, 2360, 2361, 2362, 2363, 2399, 2401, 2402, 2412, 2414, 2414, 2414, 2416, 2419, 2420, 2422, 2424, 2439, 2439, 2446, 2450, 2450, 2452, 3422, 3422, 3422, 3422, 3422, 3422, 3490, 3490, 3490, 3490, 3491, 3491], "q = (0, 0, 3/2) ≡ (0, 1, 1/2)": [60, 62, 62, 87, 87, 97, 97, 106, 127, 127, 130, 130, 130, 154, 154, 160, 173, 177, 182, 182, 184, 195, 195, 210, 218, 218, 225, 227, 227, 240, 244, 244, 251, 256, 257, 257, 266, 266, 272, 279, 286, 287, 287, 294, 294, 304, 304, 306, 314, 321, 321, 324, 324, 330, 339, 342, 342, 345, 345, 349, 362, 362, 371, 371, 375, 382, 382, 384, 387, 387, 390, 426, 427, 432, 432, 442, 442, 448, 448, 451, 466, 466, 468, 477, 483, 485, 487, 487, 490, 504, 504, 508, 519, 519, 520, 520, 652, 652, 659, 668, 668, 670, 693, 693, 705, 733, 735, 735, 1094, 1094, 1097, 1098, 1098, 1102, 1145, 1149, 1149, 1151, 1151, 1155, 1206, 1208, 1208, 1209, 1209, 1211, 1264, 1269, 1269, 1269, 1274, 1274, 1341, 1341, 1342, 1342, 1345, 1346, 1544, 1544, 1556, 1558, 1558, 1559, 2359, 2360, 2360, 2360, 2360, 2364, 2398, 2398, 2403, 2412, 2412, 2414, 2415, 2415, 2416, 2419, 2425, 2425, 2441, 2441, 2446, 2446, 2449, 2454, 3421, 3422, 3422, 3422, 3422, 3422, 3490, 3490, 3490, 3490, 3491, 3492], "q = (0, 1/2, 1) ≡ (1/2, 1/2, 0)": [63, 66, 75, 80, 88, 100, 102, 112, 119, 121, 133, 139, 143, 145, 155, 167, 168, 169, 175, 182, 187, 187, 195, 206, 214, 221, 221, 227, 232, 236, 238, 244, 247, 250, 257, 260, 270, 274, 276, 280, 283, 285, 286, 293, 297, 303, 304, 306, 307, 318, 320, 325, 325, 327, 333, 338, 339, 353, 355, 356, 360, 363, 371, 374, 379, 382, 385, 389, 391, 395, 406, 408, 424, 428, 431, 432, 441, 448, 448, 459, 466, 469, 470, 472, 480, 486, 487, 490, 490, 502, 503, 509, 514, 514, 520, 538, 656, 659, 662, 662, 667, 669, 693, 700, 701, 728, 737, 737, 1095, 1095, 1096, 1097, 1100, 1100, 1146, 1147, 1149, 1150, 1153, 1154, 1206, 1206, 1208, 1209, 1211, 1211, 1266, 1266, 1267, 1271, 1273, 1274, 1339, 1340, 1344, 1344, 1345, 1345, 1544, 1546, 1548, 1554, 1560, 1560, 2359, 2359, 2360, 2361, 2362, 2363, 2398, 2401, 2402, 2411, 2411, 2415, 2415, 2415, 2417, 2421, 2425, 2426, 2437, 2441, 2445, 2446, 2452, 2454, 3422, 3422, 3422, 3422, 3422, 3422, 3490, 3490, 3490, 3491, 3491, 3492]}, "dispersion_cm-1": {"(ζ, 0, 0)": {"ζ = 0": [0, 0, 0, 95, 98, 98, 117, 121, 122, 127, 127, 131, 139, 139, 149, 154, 168, 168, 172, 193, "…", 3422, 3422, 3490, 3490, 3490, 3490, 3491, 3492], "ζ = 3/4*": [57, 64, 77, 84, 86, 99, 106, 110, 122, 124, 130, 134, 138, 148, 161, "…", 3490, 3490, 3490, 3491, 3491, 3492], "ζ = 3/2": [63, 66, 75, 80, 88, 100, 102, 112, 119, 121, 133, 139, 143, 145, 155, "…", 3490, 3490, 3491, 3491, 3491]}, "(ζ, ζ, 0)": {"ζ = 0": [0, 0, 0, 95, 98, 98, 117, 121, 122, 127, 127, 131, 139, 139, 149, 154, 168, 168, 172, 193, "…", 3422, 3422, 3490, 3490, 3490, 3490, 3491, 3492], "ζ = 1/3*": [44, 54, 79, 84, 95, 103, 104, 112, 114, 122, 126, 134, 138, 145, 162, "…", 3490, 3490, 3490, 3491, 3491, 3491], "ζ = 1/2": [63, 66, 75, 80, 88, 100, 102, 112, 119, 121, 133, 139, 143, 145, 155, "…", 3490, 3490, 3491, 3491, 3491]}, "(0, 0, ζ)": {"ζ = 0": [0, 0, 0, 98, 98, 98, 117, 121, 121, 127, 127, 131, 139, 139, 149, 154, 168, 168, 172, 193, 193, 200, 200, "…", 3422, 3422, 3490, 3490, 3490, 3490, 3491, 3492], "ζ = 3/4*": [72, 72, 80, 80, 81, 106, 112, 112, 125, 125, 129, 133, 135, 135, 154, 164, 164, 172, 177, 177, 187, 195, 195, "…", 3422, 3490, 3490, 3491, 3491, 3491, 3492], "ζ = 3/2": [60, 62, 62, 87, 87, 97, 97, 106, 127, 127, 130, 131, 131, 154, 154, 160, 173, 177, 182, 182, 184, 195, 195, "…", 3422, 3490, 3490, 3490, 3490, 3491, 3492]}}, "density_of_states": {"bin_width_cm-1": 200, "percent_of_modes": [13, 26, 14, 7, 0, 7, 10, 3, 0, 0, 0, 4, 9, 0, 0, 0, 0, 7]}, "mean_frequency_cm-1": 1016, "mean_frequency_by_element_cm-1": {"Li": 342, "B": 575, "N": 448, "H": 1408}, "debye_temperature_of_the_mean_frequency_K": 1949, "widest_gap_cm-1": 965, "branch_groups": [{"branches": 96, "range_cm-1": [0, 542], "kinetic_energy_percent": {"Li": 36, "H": 33, "N": 17, "B": 14}}, {"branches": 6, "range_cm-1": [652, 674], "kinetic_energy_percent": {"H": 86, "Li": 11}}, {"branches": 3, "range_cm-1": [693, 705], "kinetic_energy_percent": {"H": 86, "Li": 11}}, {"branches": 3, "range_cm-1": [717, 743], "kinetic_energy_percent": {"H": 87, "Li": 10}}, {"branches": 6, "range_cm-1": [1094, 1102], "kinetic_energy_percent": {"H": 85, "B": 15}}, {"branches": 6, "range_cm-1": [1145, 1156], "kinetic_energy_percent": {"H": 87, "B": 13}}, {"branches": 6, "range_cm-1": [1205, 1211], "kinetic_energy_percent": {"H": 86, "B": 14}}, {"branches": 6, "range_cm-1": [1264, 1275], "kinetic_energy_percent": {"H": 98}}, {"branches": 6, "range_cm-1": [1339, 1346], "kinetic_energy_percent": {"H": 100}}, {"branches": 6, "range_cm-1": [1543, 1569], "kinetic_energy_percent": {"H": 92}}, {"branches": 6, "range_cm-1": [2358, 2364], "kinetic_energy_percent": {"H": 99}}, {"branches": 18, "range_cm-1": [2397, 2456], "kinetic_energy_percent": {"H": 91}}, {"branches": 6, "range_cm-1": [3421, 3422], "kinetic_energy_percent": {"H": 95}}, {"branches": 6, "range_cm-1": [3490, 3492], "kinetic_energy_percent": {"H": 92}}], "zero_point_energy_meV_per_atom": 188.9, "vibrational_free_energy_meV_per_atom": {"50 K": 189, "100 K": 188, "200 K": 183, "298 K": 174, "600 K": 122, "1000 K": 13}, "vibrational_entropy_J_per_K_mol_atoms": {"50 K": 0.6, "100 K": 2.4, "200 K": 7.0, "298 K": 11.3, "600 K": 21.4, "1000 K": 30.8}, "isochoric_heat_capacity_J_per_K_mol_atoms": {"50 K": 1.3, "100 K": 4.3, "200 K": 9.2, "298 K": 12.1, "600 K": 16.8, "1000 K": 20.0}, "isochoric_specific_heat_at_298_K_J_per_g_K": 2.7, "mean_on_site_force_constant_N_per_m": {"Li": 56, "B": 513, "N": 537, "H": 180}, "rms_displacement_along_one_axis_at_298_K_Å": {"Li": 0.166, "B": 0.157, "N": 0.154, "H": 0.24}, "rms_displacement_along_one_axis_at_0_K_Å": {"Li": 0.097, "B": 0.083, "N": 0.077, "H": 0.164}, "rms_displacement_by_axis_at_298_K_Å": {"Li": {"c": 0.181, "perpendicular to c": 0.158}, "B": {"c": 0.167, "perpendicular to c": 0.152}, "N": {"c": 0.166, "perpendicular to c": 0.148}, "H": {"c": 0.249, "perpendicular to c": 0.236}}}, "structure": {"cell": {"a": 14.282, "c": 8.998}, "sites": [["Li", "18f", 0.0316, 0.1483, 0.0831], ["Li", "18f", 0.0455, 0.6045, 0.8872], ["B", "18f", 0.0094, 0.4198, 0.844], ["N", "18f", 0.0292, 0.1566, 0.8537], ["H", "18f", 0.0082, 0.7249, 0.8898], ["H", "18f", 0.0096, 0.5253, 0.2412], ["H", "18f", 0.0141, 0.7568, 0.4412], ["H", "18f", 0.0366, 0.1309, 0.7508], ["H", "18f", 0.0679, 0.4745, 0.946], ["H", "18f", 0.0892, 0.2357, 0.8526]], "relaxed_in": "r²SCAN", "starting_structure": "a calculated one from the Materials Project"}, "ground_state": {"method": "r²SCAN", "program": "dft", "energy_above_hull_meV_per_atom": 17, "magnetic_order": "none"}, "notes_on_the_results": {"notes": ["The optical frequencies at Γ are without the shift of the longitudinal modes, which takes none above the highest.", "The zone's boundary is listed only where a wave doubles the cell. The softest mode there has 43% of its kinetic energy on N, 31% on Li, 14% on H and 12% on B. H moves furthest."]}, "run_times": {"this_property": ["r²SCAN single point, 271 runs: from 5 s (60 atoms, 32 k-points) to 27 s (120 atoms, 16 k-points) on 16 vCPUs (AMD EPYC), summing to 76 min.", "r²SCAN DFPT permittivity and Born charges with their ground state (60 atoms, 3×3×3 k-mesh, further k-points of its own for the field's response): 17 s on 16 vCPUs (AMD EPYC).", "phonopy, phonon spectrum and thermal properties from given force constants (60 atoms): 27 s on 4 vCPUs (AMD EPYC).", "phonopy, phonon density of states from given force constants (60 atoms): 11 s on 4 vCPUs (AMD EPYC).", "phonopy, phonon dispersion from given force constants (60 atoms): 4 s on 4 vCPUs (AMD EPYC).", "Together these used 21 vCPU-hours."]}}